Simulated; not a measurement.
{"subject": "Diffusion of N as an interstitial, or on a site beside an interstitial Si atom, at charge 0, along the Σ5 (210)[001] symmetric tilt boundary of Si (diamond)", "series": ["Interstitials diffusing along the Σ5 (210)[001] symmetric tilt boundary of Si (diamond), in which the moving element or its charge changes", "Diffusion of N as an interstitial, or on a site beside an interstitial Si atom, at charge 0, along grain boundaries of Si (diamond), in which the boundary changes"], "method": "Plane-wave PAW r²SCAN, at a cutoff of 510 eV, with no spin–orbit coupling, zero-point energy, tunnelling or entropy. The periodic cell has 144 sites and one defect, 10.2 Å from its images. Its size is fixed, as are the atoms at its second boundary, 14.6 Å away. The perfect crystal's cell has 216 sites, and meshes that are about as dense. A learned potential proposed the defect's forms and the hops between them, some of several atoms at once, within about 4.5 Å of the boundary. An optimiser of ours then relaxed on r²SCAN's forces the forms that might be lowest, and the forms and saddles of the lowest routes, aiming at 0.03 eV/Å, on 5 k-points and with a Gaussian smearing of 0.01 eV. Hops in which atoms pass from site to site in a ring round the cell were left out. Each relaxed hop was traced from end to end, in steps that move no atom by more than about 0.7 Å, so a short one may have no points but its ends and its top. No frequencies were calculated. Each energy is a single point on 5 k-points, with a search for lower electronic states, extrapolated from a smearing of 0.01 eV. In the hybrids that search is the program's lighter one. The other methods are such single points on r²SCAN's deciding structures, on 5 k-points, scaled to their own volume of Si: HSE06 (480 eV, lengths × 0.999), DD-PBE0 (480 eV, lengths × 1.0024) and PBEsol (480 eV, lengths × 0.9978). Lengths, charges and moments are r²SCAN's. DD-PBE0 is a dielectric-dependent hybrid, whose share of exact exchange, 0.085, is one over r²SCAN's electronic permittivity of the host. Levels are means over the k-points, counted from the perfect crystal's valence edge. One with little share near the defect is the host's. A route is a chain of hops that carries N on without end, at least partly along the named direction, and its migration barrier is its highest point over that defect's lowest form. A guest and its vacancy or extra atom travel together, within about half the cell's width, so routes on which they part are left out. Each migration barrier counts from the lowest state in its own cell, so where the boundary binds the mover it can have a higher one than the crystal and still carry more.", "known_errors": "In random cases with a gap, a second search, twice as hard and on another potential, changed the easiest direction's value by 0.14 eV on average (10% of the mean value), and by over 0.1 eV in 2 of 12, and the other direction's by 0.05 eV on average (3% of the mean value), and by over 0.1 eV in 1 of 10. In tests, mostly of metals' grain boundaries, a new search in a cell of about twice the area changed the easiest direction's value by 0.15 eV on average (8% of the mean value), and by over 0.1 eV in 7 of 12, and the other direction's by 0.13 eV on average (6% of the mean value), and by over 0.1 eV in 3 of 11. One ordered boundary or interface at 0 K isn't a real one, which is more disordered and has many routes.", "lab_check": "Too few measurements could be compared to pass or fail our migration barriers in semiconductors. The mean error of r²SCAN was 1.39 eV for 5 activation energies of guests in polycrystalline Si, two of them of one guest (51% of their size, with 4 of ours too low). A dopant's measured one includes the cost of forming the defect that carries it, which a migration barrier doesn't. Counted instead from the dopant on its site, as we did only afterwards, As's two values are 30 and 33% too low.", "clean_boundary": {"method": "r²SCAN", "crystal": "diamond", "sigma": 5, "disorientation_deg": 36.87, "energy_J_m2": 0.424, "excess_volume_A": 0.03, "work_of_separation_J_m2": 2.96, "roomiest_hole_radius_A": 2.53, "roomiest_hole_radius_in_the_bulk_A": 2.36, "repeat_in_coincidence_cells": 1, "found_by": "A search of 1,396 trials on interatomic potentials, ranked by the learned PET-MAD, varied the grains' slide, the boundary's number of atoms and its repeat, at the crystal's composition. r²SCAN relaxed the lowest candidates, and this is the lowest of those that ended soundly, or the simplest that ties with it."}, "gap_of_the_perfect_crystal_eV": {"r²SCAN": 0.77, "HSE06": 1.14, "DD-PBE0": 0.99, "PBEsol": 0.47}, "in_the_perfect_crystal": [{"defect": "N as an interstitial, or on a site beside an interstitial Si atom", "searched": {"PET-MAD": {"starts": 106, "forms": 9, "paths": 153}, "r²SCAN": {"forms": 3, "paths": 7, "further_tops_looked_at": 8}}, "forms": [{"form": "A", "N": {"neighbours_A": {"Si": [1.73, 1.76, 1.78]}, "next_atom_beyond_those_A": 3.26, "Voronoi_volume_A3": 14.8, "from_the_nearest_Si_site_A": 1.05, "moment_muB": 0.04}, "host_atoms_well_off_their_sites": 1, "levels": {"r²SCAN": {"highest_filled": {"eV": 0.23, "share_near_the_defect": 0.35}, "lowest_empty": {"eV": 0.86, "share_near_the_defect": 0.18}, "cell_moment_muB": 1.0}, "HSE06": {"highest_filled": {"eV": 0.34, "share_near_the_defect": 0.37}, "lowest_empty": {"eV": 1.21, "share_near_the_defect": 0.19}, "cell_moment_muB": 1.0}}, "over_the_lowest_form_eV": {"r²SCAN": 0.0}}, {"form": "B", "N": {"neighbours_A": {"Si": [1.65, 1.66]}, "next_atom_beyond_those_A": 2.88, "Voronoi_volume_A3": 18.3, "from_the_nearest_Si_site_A": 1.24, "Bader_charge_e": -1.98, "moment_muB": 0.39}, "levels": {"r²SCAN": {"highest_filled": {"eV": -0.15, "share_near_the_defect": 0.03}, "lowest_empty": {"eV": 0.13, "share_near_the_defect": 0.55}, "cell_moment_muB": 1.0}}, "over_the_lowest_form_eV": {"r²SCAN": 0.42}}], "main_hops": [{"hop": 1, "between_forms": ["A", "B"], "atoms_that_move_A": [["N", 0.71]], "N_at_the_top": {"neighbours_A": {"Si": [1.66, 1.69]}, "next_atom_beyond_those_A": 2.41, "Voronoi_volume_A3": 16.7, "moment_muB": 0.25}, "levels": {"r²SCAN": {"highest_filled": {"eV": -0.14, "share_near_the_defect": 0.09}, "lowest_empty": {"eV": 0.23, "share_near_the_defect": 0.53}, "cell_moment_muB": 1.0}, "HSE06": {"highest_filled": {"eV": -0.14, "share_near_the_defect": 0.07}, "lowest_empty": {"eV": 0.61, "share_near_the_defect": 0.55}, "cell_moment_muB": 1.0}}, "top_over_its_two_ends_eV": {"r²SCAN": [0.55, 0.13]}, "top_over_the_lowest_form_eV": {"r²SCAN": 0.55}}], "lowest_route_in_any_direction": {"hops_in_a_repeat": 18, "repeat_A": 3.85, "highest_hop": 1, "migration_barrier_eV": {"r²SCAN": 0.55, "HSE06": 0.63, "DD-PBE0": 0.55, "PBEsol": 0.6}}}], "at_the_boundary": [{"defect": "N as an interstitial, or on a site beside an interstitial Si atom", "searched": {"PET-MAD": {"starts": 181, "forms": 104, "paths": 472}, "r²SCAN": {"forms": 22, "paths": 17, "further_tops_looked_at": 31}}, "forms": [{"form": "A", "N": {"height_A": 0.18, "neighbours_A": {"Si": [1.74, 1.77, 1.8]}, "next_atom_beyond_those_A": 2.88, "Voronoi_volume_A3": 15.0, "from_the_nearest_Si_site_A": 1.54, "moment_muB": 0.01}, "host_atoms_well_off_their_sites": 1, "levels": {"r²SCAN": {"highest_filled": {"eV": -0.12, "share_near_the_defect": 0.12}, "lowest_empty": {"eV": 0.75, "share_near_the_defect": 0.1}, "cell_moment_muB": 1.0}, "HSE06": {"highest_filled": {"eV": -0.07, "share_near_the_defect": 0.11}, "lowest_empty": {"eV": 1.09, "share_near_the_defect": 0.1}, "cell_moment_muB": 1.0}}, "over_the_lowest_form_eV": {"r²SCAN": 0.0}}, {"form": "B", "N": {"height_A": 0.83, "neighbours_A": {"Si": [1.71, 1.75, 1.76]}, "next_atom_beyond_those_A": 3.13, "Voronoi_volume_A3": 15.2, "from_the_nearest_Si_site_A": 0.99, "moment_muB": 0.04}, "host_atoms_well_off_their_sites": 1, "levels": {"r²SCAN": {"highest_filled": {"eV": 0.27, "share_near_the_defect": 0.42}, "lowest_empty": {"eV": 1.01, "share_near_the_defect": 0.21}, "cell_moment_muB": 1.0}, "HSE06": {"highest_filled": {"eV": 0.38, "share_near_the_defect": 0.43}, "lowest_empty": {"eV": 1.36, "share_near_the_defect": 0.23}, "cell_moment_muB": 1.0}}, "over_the_lowest_form_eV": {"r²SCAN": 0.01}}, {"form": "C", "N": {"height_A": 2.8, "neighbours_A": {"Si": [1.74, 1.77, 1.77]}, "next_atom_beyond_those_A": 3.24, "Voronoi_volume_A3": 14.7, "from_the_nearest_Si_site_A": 1.01, "moment_muB": 0.03}, "host_atoms_well_off_their_sites": 1, "levels": {"r²SCAN": {"highest_filled": {"eV": 0.17, "share_near_the_defect": 0.35}, "lowest_empty": {"eV": 0.9, "share_near_the_defect": 0.27}, "cell_moment_muB": 1.0}}, "over_the_lowest_form_eV": {"r²SCAN": 0.76}}, {"form": "D", "N": {"height_A": 2.55, "neighbours_A": {"Si": [1.73, 1.76, 1.79]}, "next_atom_beyond_those_A": 3.05, "Voronoi_volume_A3": 13.9, "from_the_nearest_Si_site_A": 1.07, "moment_muB": 0.04}, "host_atoms_well_off_their_sites": 1, "levels": {"r²SCAN": {"highest_filled": {"eV": 0.34, "share_near_the_defect": 0.39}, "lowest_empty": {"eV": 0.98, "share_near_the_defect": 0.24}, "cell_moment_muB": 1.0}}, "over_the_lowest_form_eV": {"r²SCAN": 0.9}}], "main_hops": [{"hop": 1, "between_forms": ["C", "one that isn't listed"], "atoms_that_move_A": [["N", 1.43]], "N_at_the_top": {"height_A": 2.85, "neighbours_A": {"Si": [1.65, 1.69]}, "next_atom_beyond_those_A": 2.37, "Voronoi_volume_A3": 17.2, "moment_muB": 0.24}, "levels": {"r²SCAN": {"highest_filled": {"eV": -0.2, "share_near_the_defect": 0.43}, "lowest_empty": {"eV": 0.41, "share_near_the_defect": 0.57}, "cell_moment_muB": 1.0}}, "top_over_the_lowest_form_eV": {"r²SCAN": 1.45}}, {"hop": 2, "between_forms": ["one that isn't listed", "one that isn't listed"], "atoms_that_move_A": [["N", 1.39]], "N_at_the_top": {"height_A": 2.9, "neighbours_A": {"Si": [1.65, 1.69]}, "next_atom_beyond_those_A": 2.45, "Voronoi_volume_A3": 17.5, "moment_muB": 0.27}, "levels": {"r²SCAN": {"highest_filled": {"eV": -0.26, "share_near_the_defect": 0.4}, "lowest_empty": {"eV": 0.31, "share_near_the_defect": 0.59}, "cell_moment_muB": 1.0}, "HSE06": {"highest_filled": {"eV": -0.28, "share_near_the_defect": 0.36}, "lowest_empty": {"eV": 0.71, "share_near_the_defect": 0.6}, "cell_moment_muB": 1.0}}, "top_over_the_lowest_form_eV": {"r²SCAN": 1.49}}, {"hop": 3, "between_forms": ["C", "D"], "atoms_that_move_A": [["N", 1.45], ["Si", 0.91], ["Si", 0.9]], "N_at_the_top": {"height_A": 2.73, "neighbours_A": {"Si": [1.67, 1.71]}, "next_atom_beyond_those_A": 2.43, "Voronoi_volume_A3": 15.8, "moment_muB": 0.28}, "levels": {"r²SCAN": {"highest_filled": {"eV": -0.23, "share_near_the_defect": 0.45}, "lowest_empty": {"eV": 0.33, "share_near_the_defect": 0.61}, "cell_moment_muB": 1.0}, "HSE06": {"highest_filled": {"eV": -0.25, "share_near_the_defect": 0.4}, "lowest_empty": {"eV": 0.71, "share_near_the_defect": 0.62}, "cell_moment_muB": 1.0}}, "top_over_its_two_ends_eV": {"r²SCAN": [0.77, 0.63]}, "top_over_the_lowest_form_eV": {"r²SCAN": 1.53}}], "lowest_route_along_[001]": {"hops_in_a_repeat": 7, "repeat_A": {"[001]": 2.72, "[1-20]": 6.09}, "highest_hop": 3, "migration_barrier_eV": {"r²SCAN": 1.53, "HSE06": 1.63, "DD-PBE0": 1.48, "PBEsol": 1.41}}, "lowest_route_along_[1-20]": {"hops_in_a_repeat": 7, "repeat_A": {"[001]": 2.72, "[1-20]": 6.09}, "highest_hop": 3, "migration_barrier_eV": {"r²SCAN": 1.53, "HSE06": 1.63, "DD-PBE0": 1.48, "PBEsol": 1.41}}}], "result": {"in the perfect crystal": {"migration_barrier_eV": {"r²SCAN": 0.55, "HSE06": 0.63, "DD-PBE0": 0.55, "PBEsol": 0.6}}, "along [001]": {"migration_barrier_eV": {"r²SCAN": 1.53, "HSE06": 1.63, "DD-PBE0": 1.48, "PBEsol": 1.41}}, "along [1-20]": {"migration_barrier_eV": {"r²SCAN": 1.53, "HSE06": 1.63, "DD-PBE0": 1.48, "PBEsol": 1.41}}, "segregation_energy_eV_negative_if_bound": {"r²SCAN": -0.9, "HSE06": -0.91, "DD-PBE0": -0.85, "PBEsol": -0.72}, "easiest_top_over_the_lowest_state_in_the_perfect_crystal_eV": {"r²SCAN": 0.63, "HSE06": 0.71, "DD-PBE0": 0.63, "PBEsol": 0.69}, "easiest_direction_less_the_perfect_crystal_eV": {"r²SCAN": 0.98, "HSE06": 0.99, "DD-PBE0": 0.93, "PBEsol": 0.81}, "agreement": "The methods agree on the sign. In r²SCAN, HSE06, DD-PBE0 and PBEsol the migration barrier is higher along the boundary. They span 0.18 eV, or 18% of the largest.", "with_the_segregation_energy_counted": {"about": "That difference plus the segregation energy is the change in the activation energy of the flux that this defect carries, while it's dilute and in equilibrium with the perfect crystal. A strongly bound one soon fills its sites, and then gains less. Another defect may carry more.", "easiest_direction_less_the_perfect_crystal_eV": {"r²SCAN": 0.08, "HSE06": 0.08, "DD-PBE0": 0.08, "PBEsol": 0.09}, "agreement": "The methods agree on the sign. In r²SCAN, HSE06, DD-PBE0 and PBEsol that flux has a higher activation energy along the boundary. They span 0.01 eV, or 11% of the largest."}, "log10_rates": {"about": "The common logarithm of (kT/h) exp(−E/kT), per second, with that migration barrier as E. The prefactor is assumed, and entropies and correlation are left out, so it may be off by a few powers of ten. It's for a defect that is already there.", "at_400_C": {"easiest direction": {"r²SCAN": 1.7, "HSE06": 0.9, "DD-PBE0": 2.1, "PBEsol": 2.6, "spread": 1.7}, "perfect crystal": {"r²SCAN": 9.0, "HSE06": 8.4, "DD-PBE0": 9.0, "PBEsol": 8.7, "spread": 0.6}}, "at_1000_C": {"easiest direction": {"r²SCAN": 7.4, "HSE06": 7.0, "DD-PBE0": 7.6, "PBEsol": 7.8, "spread": 0.8}, "perfect crystal": {"r²SCAN": 11.2, "HSE06": 10.9, "DD-PBE0": 11.2, "PBEsol": 11.0, "spread": 0.3}}}}, "structures": {"of": "N as an interstitial, or on a site beside an interstitial Si atom, at the boundary, relaxed in r²SCAN", "cell_A": [[8.1664, 6.0868, 0.0], [-8.1664, 6.0868, 0.0], [0.0, 0.0, 29.2771]], "boundary_at_z_A": 14.64, "symbols": "Si Si Si Si Si Si Si Si Si Si Si Si Si Si Si Si Si Si Si Si Si Si Si Si Si Si Si Si Si Si Si Si Si Si Si Si Si Si Si Si Si Si Si Si Si Si Si Si Si Si Si Si Si Si Si Si Si Si Si Si Si Si Si Si Si Si Si Si Si Si Si Si Si Si Si Si Si Si Si Si Si Si Si Si Si Si Si Si Si Si Si Si Si Si Si Si Si Si Si Si Si Si Si Si Si Si Si Si Si Si Si Si Si Si Si Si Si Si Si Si Si Si Si Si Si Si Si Si Si Si Si Si Si Si Si Si Si Si Si Si Si Si Si Si N", "lowest_form_A": [[2.72, 2.88, 0.0], [-0.91, 4.26, 0.76], [0.48, 0.05, 1.11], [1.75, 1.85, 1.86], [3.69, 1.85, 27.41], [4.97, 0.05, 28.17], [0.91, 4.26, 28.52], [0.0, 8.96, 0.0], [-3.63, 10.34, 0.76], [-2.25, 6.14, 1.11], [-0.97, 7.94, 1.86], [0.97, 7.94, 27.41], [2.25, 6.14, 28.17], [-1.81, 10.34, 28.52], [5.44, 8.96, 0.0], [1.81, 10.34, 0.76], [3.2, 6.14, 1.11], [4.47, 7.94, 1.86], [6.42, 7.94, 27.41], [7.69, 6.14, 28.17], [3.63, 10.34, 28.52], [0.38, 3.62, 2.58], [1.79, 5.49, 2.95], [3.16, 1.21, 3.64], [-0.97, 3.03, 4.36], [3.13, 4.89, 4.81], [1.79, 0.6, 5.47], [0.44, 2.42, 6.14], [1.8, 4.28, 6.65], [3.14, 0.0, 7.32], [4.52, 1.8, 7.95], [3.18, 3.68, 8.46], [-0.92, 5.47, 9.1], [0.43, 1.21, 9.79], [1.79, 3.07, 10.25], [0.42, 4.87, 10.94], [4.6, 0.54, 11.64], [3.24, 2.42, 11.96], [-0.86, 4.24, 12.85], [-2.19, 6.03, 13.54], [1.97, 1.9, 13.82], [0.93, 3.92, 14.4], [3.69, 1.88, 15.41], [1.96, 5.99, 16.01], [0.81, 4.13, 16.74], [2.36, 2.46, 17.25], [0.93, 0.62, 17.62], [-0.59, 4.85, 18.42], [3.7, 3.07, 19.04], [-0.42, 1.2, 19.5], [0.89, 5.46, 20.16], [2.29, 3.67, 20.81], [0.94, 1.81, 21.33], [2.3, 0.0, 21.97], [-1.8, 4.27, 22.63], [-0.44, 2.42, 23.14], [3.66, 0.6, 23.81], [2.32, 4.89, 24.46], [0.97, 3.03, 24.92], [2.29, 1.21, 25.64], [-1.79, 5.49, 26.34], [-0.38, 3.62, 26.7], [-2.34, 9.71, 2.58], [-0.93, 11.58, 2.95], [0.44, 7.3, 3.63], [-3.68, 9.11, 4.36], [0.41, 10.98, 4.82], [-0.93, 6.69, 5.46], [-2.28, 8.5, 6.14], [-0.93, 10.37, 6.66], [0.44, 6.09, 7.28], [1.82, 7.9, 7.9], [0.48, 9.75, 8.45], [-3.63, 11.58, 9.12], [-2.27, 7.26, 9.76], [-0.9, 9.13, 10.22], [-2.18, 10.97, 10.9], [1.77, 6.72, 11.5], [0.41, 8.59, 12.05], [-3.57, 10.28, 12.62], [-4.99, 12.0, 13.2], [-0.9, 7.95, 13.88], [-2.7, 9.36, 14.61], [0.85, 7.96, 15.46], [-0.45, 12.22, 15.74], [-1.77, 10.41, 16.48], [-0.45, 8.62, 17.25], [-1.82, 6.7, 17.61], [-3.17, 10.98, 18.3], [0.94, 9.15, 19.03], [-3.14, 7.28, 19.5], [-1.79, 11.57, 20.13], [-0.44, 9.76, 20.82], [-1.78, 7.89, 21.33], [-0.43, 6.08, 22.0], [-4.5, 10.37, 22.62], [-3.16, 8.5, 23.14], [0.92, 6.68, 23.83], [-0.4, 10.98, 24.46], [-1.76, 9.11, 24.92], [-0.44, 7.3, 25.65], [-4.51, 11.58, 26.33], [-3.11, 9.71, 26.7], [3.11, 9.71, 2.57], [4.51, 11.58, 2.96], [5.89, 7.3, 3.63], [1.75, 9.12, 4.34], [5.85, 10.98, 4.83], [4.52, 6.69, 5.45], [3.17, 8.51, 6.09], [4.5, 10.36, 6.67], [5.87, 6.09, 7.29], [7.24, 7.89, 7.96], [5.88, 9.75, 8.48], [1.81, 11.57, 9.17], [3.18, 7.31, 9.72], [4.54, 9.14, 10.32], [3.19, 10.94, 11.0], [7.28, 6.7, 11.68], [5.87, 8.53, 12.18], [1.78, 10.36, 12.81], [0.52, 12.23, 13.54], [4.42, 7.8, 13.9], [2.69, 9.26, 14.66], [6.15, 7.84, 15.47], [4.97, 12.12, 15.75], [3.66, 10.33, 16.5], [4.95, 8.55, 17.29], [3.58, 6.67, 17.65], [2.26, 10.96, 18.3], [6.31, 9.1, 19.09], [2.26, 7.27, 19.51], [3.64, 11.57, 20.13], [4.94, 9.74, 20.86], [3.61, 7.87, 21.35], [5.03, 6.09, 21.97], [0.94, 10.37, 22.62], [2.26, 8.49, 23.16], [6.38, 6.69, 23.81], [5.03, 10.98, 24.47], [3.68, 9.11, 24.92], [5.01, 7.3, 25.64], [0.93, 11.58, 26.33], [2.34, 9.71, 26.7], [2.2, 5.2, 14.46]], "top_of_the_easiest_route_A": [[2.72, 2.88, 0.0], [-0.91, 4.26, 0.76], [0.48, 0.05, 1.11], [1.75, 1.85, 1.86], [3.69, 1.85, 27.41], [4.97, 0.05, 28.17], [0.91, 4.26, 28.52], [0.0, 8.96, 0.0], [-3.63, 10.34, 0.76], [-2.25, 6.14, 1.11], [-0.97, 7.94, 1.86], [0.97, 7.94, 27.41], [2.25, 6.14, 28.17], [-1.81, 10.34, 28.52], [5.44, 8.96, 0.0], [1.81, 10.34, 0.76], [3.2, 6.14, 1.11], [4.47, 7.94, 1.86], [6.42, 7.94, 27.41], [7.69, 6.14, 28.17], [3.63, 10.34, 28.52], [0.37, 3.62, 2.58], [1.77, 5.49, 2.94], [3.14, 1.21, 3.65], [-0.98, 3.03, 4.36], [3.09, 4.89, 4.82], [1.76, 0.6, 5.47], [0.41, 2.42, 6.14], [1.76, 4.28, 6.68], [3.11, -0.0, 7.31], [4.47, 1.8, 7.96], [3.15, 3.68, 8.49], [-0.98, 5.5, 9.16], [0.35, 1.19, 9.71], [1.6, 3.07, 10.12], [0.38, 4.89, 10.99], [4.51, 0.58, 11.68], [2.77, 2.23, 11.9], [-1.0, 4.25, 12.78], [-2.26, 6.06, 13.55], [1.75, 1.84, 13.92], [-0.05, 3.23, 14.66], [3.65, 1.9, 15.36], [2.26, 6.02, 15.75], [0.96, 4.24, 16.51], [2.36, 2.48, 17.21], [0.96, 0.61, 17.59], [-0.43, 4.88, 18.3], [3.71, 3.06, 19.01], [-0.37, 1.2, 19.48], [0.96, 5.48, 20.12], [2.31, 3.67, 20.79], [0.97, 1.81, 21.32], [2.34, 0.0, 21.96], [-1.75, 4.28, 22.61], [-0.41, 2.42, 23.13], [3.68, 0.6, 23.8], [2.34, 4.89, 24.44], [0.99, 3.03, 24.91], [2.3, 1.21, 25.63], [-1.78, 5.49, 26.33], [-0.38, 3.62, 26.7], [-2.35, 9.7, 2.58], [-0.94, 11.58, 2.95], [0.42, 7.29, 3.65], [-3.71, 9.11, 4.37], [0.38, 10.98, 4.83], [-0.96, 6.69, 5.47], [-2.32, 8.5, 6.15], [-0.97, 10.36, 6.67], [0.38, 6.08, 7.32], [1.76, 7.88, 7.96], [0.42, 9.74, 8.49], [-3.65, 11.57, 9.19], [-2.35, 7.31, 9.81], [-0.97, 9.16, 10.28], [-2.16, 11.08, 10.97], [1.79, 6.66, 11.69], [0.39, 8.54, 12.06], [-3.4, 10.42, 12.83], [-4.95, 12.05, 13.53], [-0.89, 7.92, 13.9], [-2.63, 9.35, 14.73], [0.93, 7.91, 15.41], [-0.48, 12.12, 15.77], [-1.69, 10.32, 16.59], [-0.34, 8.54, 17.26], [-1.78, 6.69, 17.6], [-3.14, 10.98, 18.32], [1.01, 9.14, 19.04], [-3.1, 7.29, 19.48], [-1.75, 11.58, 20.14], [-0.4, 9.76, 20.8], [-1.75, 7.9, 21.32], [-0.38, 6.09, 21.96], [-4.47, 10.37, 22.61], [-3.13, 8.51, 23.13], [0.96, 6.69, 23.81], [-0.38, 10.98, 24.45], [-1.74, 9.12, 24.91], [-0.42, 7.3, 25.63], [-4.5, 11.58, 26.33], [-3.1, 9.7, 26.7], [3.1, 9.7, 2.58], [4.5, 11.58, 2.95], [5.87, 7.29, 3.65], [1.74, 9.11, 4.37], [5.83, 10.98, 4.83], [4.47, 6.68, 5.46], [3.13, 8.5, 6.15], [4.47, 10.37, 6.66], [5.8, 6.07, 7.3], [7.15, 7.88, 7.91], [5.84, 9.76, 8.48], [1.77, 11.56, 9.15], [3.1, 7.26, 9.8], [4.46, 9.12, 10.26], [3.14, 10.93, 10.98], [7.31, 6.78, 11.66], [5.82, 8.57, 12.06], [1.76, 10.32, 12.78], [0.46, 12.11, 13.55], [4.53, 7.89, 13.87], [2.73, 9.29, 14.64], [6.33, 7.91, 15.41], [4.95, 12.16, 15.75], [3.7, 10.34, 16.5], [5.06, 8.56, 17.23], [3.67, 6.68, 17.6], [2.31, 10.97, 18.29], [6.43, 9.14, 19.01], [2.36, 7.27, 19.49], [3.69, 11.57, 20.12], [5.04, 9.76, 20.8], [3.7, 7.89, 21.33], [5.07, 6.09, 21.98], [0.97, 10.37, 22.61], [2.32, 8.5, 23.13], [6.41, 6.69, 23.82], [5.06, 10.98, 24.45], [3.71, 9.12, 24.91], [5.02, 7.3, 25.63], [0.95, 11.58, 26.33], [2.35, 9.7, 26.7], [4.26, 2.99, 11.91]]}, "run_times": ["search for forms and paths on the learned potential PET-MAD (145 atoms): 8,274 s on 16 vCPUs (AMD EPYC 9755).", "r²SCAN relaxations of forms, paths and saddles in the DFT code, 18 runs (145 atoms): 24 to 351 s each on one H100.", "search for forms and paths on the learned potential PET-MAD, 23 runs (145 to 217 atoms): 2 to 10,014 s each on 8 vCPUs (AMD EPYC 9755).", "force constants on the learned potential PET-MAD, from which DFT's optimiser starts, 5 runs (145 atoms): 54 to 163 s each on 8 vCPUs (AMD EPYC 9755).", "r²SCAN single point, with a search for lower electronic states, in the DFT code, 8 runs (144 to 145 atoms): 401 to 2,642 s each on 8 vCPUs (AMD EPYC, AMD EPYC 9755).", "HSE06 stresses of the perfect crystal, for its lattice, in the DFT code (2 atoms): 7 s on 16 vCPUs (AMD EPYC).", "HSE06 single point, with a search for lower electronic states, in the DFT code, 6 runs (145 to 217 atoms): 32 to 48 s each on one H100.", "r²SCAN electronic permittivity of the perfect crystal (2 atoms): 3 s on 16 vCPUs (AMD EPYC).", "DD-PBE0 stresses of the perfect crystal, for its lattice, in the DFT code (2 atoms): 12 s on 16 vCPUs (AMD EPYC).", "DD-PBE0 single point, with a search for lower electronic states, in the DFT code, 6 runs (145 to 217 atoms): 33 to 55 s each on one H100.", "PBEsol stresses of the perfect crystal, for its lattice, in the DFT code (2 atoms): 3 s on 16 vCPUs (AMD EPYC).", "PBEsol single point, with a search for lower electronic states, in the DFT code, 4 runs (145 atoms): 764 to 2,208 s each on 8 vCPUs (AMD EPYC 9755).", "HSE06 single point, with a search for lower electronic states, in the DFT code, 2 runs (144 to 216 atoms): 23 to 42 s each on one H200.", "DD-PBE0 single point, with a search for lower electronic states, in the DFT code, 2 runs (144 to 216 atoms): 26 to 49 s each on one H200.", "PBEsol single point, with a search for lower electronic states, in the DFT code, in which at least one calculation stopped for want of memory: 271 s on 8 vCPUs (AMD EPYC).", "PBEsol single point, with a search for lower electronic states, in the DFT code (144 atoms): 219 s on 16 vCPUs (AMD EPYC).", "r²SCAN band edges of the perfect crystal (2 atoms): 3 s on 16 vCPUs (AMD EPYC).", "HSE06 band edges of the perfect crystal (2 atoms): 5 s on 16 vCPUs (AMD EPYC).", "DD-PBE0 band edges of the perfect crystal (2 atoms): 6 s on 16 vCPUs (AMD EPYC).", "PBEsol band edges of the perfect crystal (2 atoms): 3 s on 16 vCPUs (AMD EPYC).", "r²SCAN relaxations of forms, paths and saddles in the DFT code, 17 runs (217 atoms): 377 to 4,422 s each on 16 vCPUs (AMD EPYC 9755, Intel Xeon Platinum 8259CL).", "r²SCAN single point, with a search for lower electronic states, in the DFT code, 4 runs (216 to 217 atoms): 17 to 32 s each on one H100.", "PBEsol single point, with a search for lower electronic states, in the DFT code, 2 runs (217 atoms): 23 to 27 s each on one H100.", "PBEsol single point, with a search for lower electronic states, in the DFT code (216 atoms): 14 s on one H200."]}